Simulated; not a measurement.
{"formula": "Ra2CmSbO6", "space_group": "Fm-3m", "property": "refractive index and optical absorption", "method": {"name": "r²SCAN by independent particles, moved to HSE06's gap, without excitons, local fields, phonons or spin–orbit coupling", "program": "dft", "known_error": "We have no test on magnets, and in our tests on 54 other crystals with direct gaps over 1.2 eV, it missed the refractive index measured below the gap by 3% on average."}, "notes": ["Spin–orbit coupling, which is left out, narrows the band gap by an estimated 0.46 eV, and may move the onsets by as much.", "The onsets share the error of HSE06's gap. We have no test on such magnets, and in our tests on four magnetic dioxides of actinides HSE06 missed the measured gap by 0.3 eV on average.", "The remaining notes are on the crystal's structure and ground state.", "Nearly all the compounds of Cm and Ra from which the hull is built are copies of like elements' compounds, so a missing competing phase is likelier than usual.", "The gap in r²SCAN is typically 20 to 30% too narrow, by our tests.", "With spin–orbit coupling a gap in r²SCAN is usually too narrow, so it needn't be nearer the real one than the gap without.", "r²SCAN can choose the wrong magnetic order, or give one to a crystal that really has none."], "caution": "Some of these results are doubtful; see the notes after them.", "values": {"refractive_index_at_long_wavelengths": 1.99, "electronic_permittivity": 3.96, "refractive_index_at_589_nm": 2.03, "abbe_number": 40, "onset_of_direct_absorption_at_1_per_μm_eV": 4.56, "onset_above_band_gap_eV": 0.41, "onset_of_direct_absorption_at_10_per_μm_eV": 5.39, "direct_absorption_at_589_nm_per_μm": 0, "efficiency_of_an_ideal_solar_cell_0.5_μm_thick_by_direct_absorption_percent": 0.0}, "structure": {"cell": {"a": 8.645}, "sites": [["Ra", "8c", 0.25, 0.25, 0.25], ["Cm", "4a", 0, 0, 0], ["Sb", "4b", 0.5, 0.5, 0.5], ["O", "24e", 0.2681, 0, 0]], "relaxed_in": "r²SCAN", "starting_structure": "a guess, made by putting other elements into another crystal's structure, with its cell estimated from like compounds, by learned potentials and a fit to DFT's volumes"}, "ground_state": {"method": "r²SCAN", "program": "dft", "energy_above_hull_meV_per_atom": 0, "magnetic_order": "antiferromagnetic"}, "notes_on_the_results": {"notes": ["Every transition is moved up by 1.29 eV, which makes the least direct gap 4.50 eV, as in HSE06. The band gap in HSE06 is 4.15 eV, and without phonons nothing is absorbed between the two.", "The transition across r²SCAN's least direct gap is allowed: its Kane energy 2|p|²/m is 1.78 eV, as a mean over polarisations. That is summed over the 2 transitions within about 0.03 eV of the lowest.", "Some polarisation reaches 1 per μm at 4.53 eV, and at 4.67 eV all of them do, a spread of 0.15 eV.", "Up to 12 eV, the mean ε₂, smoothed by 0.1 eV, has peaks of 1.7 at 5.6 eV, 4.2 at 7.1 eV and 5.9 at 9.9 eV.", "In a magnet one shift for all transitions is crude, and those within an ion's own shell, which colour many such crystals, are missing. Its magnetic order, with its orbitals, has less symmetry than the given structure, and so adds to any difference between polarisations. Domains, or warmth, would average that part out. If p, d or f levels of Cm and Sb form a band edge, spin–orbit coupling mixes them, which can shrink the spread between polarisations. r²SCAN misplaces the f levels of Cm, so the transitions from or to them are unreliable.", "The order of its spins splits polarisations that the given structure makes alike, so the spread of the onsets is unsure, and the birefringence may owe something to that order.", "The remaining notes are on the crystal's structure and ground state.", "The crystal's relaxation began in space group R-3 with 10 atoms in the primitive cell, and ended within 0.03 Å of the higher symmetry of space group Fm-3m."]}, "run_times": {"this_property": ["HSE06 single point with band energies (20 atoms, 18 k-points, bands at 7 k-points, spin-polarised): 14 min on 32 vCPUs (Intel Xeon).", "r²SCAN single point with independent-particle optics, 2 runs (20 atoms, 108 k-points, spin-polarised): 42 s (1 k-point for the optics, 78 empty bands) and 3.4 h (111 empty bands, k·p interpolation between the k-points) on 16 vCPUs (Intel Xeon).", "Together these used 62 vCPU-hours."]}}